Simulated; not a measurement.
{"formula": "MgGa9Al2", "space_group": "P4/mmm", "property": "orbital make-up of the electronic states", "method": {"name": "r²SCAN, with Löwdin's projections of the states", "program": "our DFT code", "known_error": "In our tests on 61 crystals, our DFT code and VASP agreed within 0.05 eV on a centre and 1 point on a share nine times in ten, but another choice of orbitals often changes a share by 10 to 60% of itself, and typically moves a centre by 0.1 eV, or by 0.3 for an early metal's d and 0.7 for a metal's p."}, "notes": ["Our DFT code projects the states on free atoms' orbitals, made orthogonal by Löwdin's method, and our own script averages over energy, so counts and shares are approximate.", "A shell's centre is the mean energy of the middle 80% of its filled states, over all its element's atoms, and its marks are the means around their 10% and 90% points. Its count includes its share of the bonds, so a formally empty shell has one too.", "Energies are from the Fermi level, and states are counted down to −17 eV. A shell may have gaps between its marks, so its centre is a mean and needn't be a level. Weight in a distant band can pull a mark far out, and the centre too.", "Densities of states are of both spins, and are converged to about 5%, except beside narrow peaks and in dips. Those at the Fermi level are averaged over about 0.1 eV, so beside a steep edge they take in its tail.", "The rest of the states lies in shells that aren't named, such as most elements' outer s, or in no orbital, as between the atoms. Most metals' empty p shells aren't projected on, so their neighbours' counts and shares take in part of that weight."], "values": {"filled_shells": {"Ga 4s": {"electrons_per_atom": 1.2, "centre_eV": -5.45, "lower_mark_eV": -10.2, "upper_mark_eV": -1.0}, "Ga 4p": {"electrons_per_atom": 2.0, "centre_eV": -4.32, "lower_mark_eV": -9.2, "upper_mark_eV": -0.8}, "Al 3p": {"electrons_per_atom": 1.8, "centre_eV": -4.97, "lower_mark_eV": -9.9, "upper_mark_eV": -0.9}}, "states_at_the_fermi_level_per_eV_per_atom": 0.37, "mean_states_per_eV_per_atom_in_ranges_from_the_fermi_level": {"−1.5 to 0 eV": 0.35, "−0.3 to 0 eV": 0.38, "0 to 0.3 eV": 0.35, "0 to 1.5 eV": 0.37}, "shares_at_the_fermi_level_percent": {"Ga 4p": 53, "Ga 4s": 24, "Al 3p": 10, "the rest": 13}, "states_at_the_fermi_level_per_eV_per_atom_of_its_element": {"Ga 4s": 0.12, "Ga 4p": 0.26, "Al 3p": 0.22}}, "structure": {"cell": {"a": 4.152, "c": 12.13}, "sites": [["Mg", "1a", 0, 0, 0], ["Ga", "1c", 0.5, 0.5, 0], ["Ga", "2e", 0, 0.5, 0.5], ["Ga", "2h", 0.5, 0.5, 0.3352], ["Ga", "4i", 0, 0.5, 0.1716], ["Al", "2g", 0, 0, 0.3328]], "relaxed_in": "r²SCAN", "starting_structure": "a calculated one from the Alexandria database"}, "ground_state": {"method": "r²SCAN", "program": "our DFT code", "energy_above_hull_meV_per_atom": 112, "magnetic_order": "none"}, "notes_on_the_results": {"notes": ["Within 1.5 eV of the Fermi level the density of states, per eV and atom and averaged over about 0.1 eV, is highest (0.41) at +1.25 eV. Within 1.5 eV of the Fermi level it is lowest (0.31) at −0.70 eV."]}, "run_times": {"this_property": ["Our DFT code, r²SCAN single point with density of states (12 atoms, 243 k-points, 1,536-point k-mesh for the density of states): 23 s on 16 vCPUs (AMD EPYC)."]}}